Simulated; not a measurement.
{"formula": "PdCrO4", "space_group": "C2/c", "property": "Bader charges", "method": {"name": "r²SCAN, with Bader's analysis of the density", "program": "our DFT code", "known_error": "In our tests on over 100 crystals, our DFT code's and VASP's mean charges of an element differed by 0.01 e in the median, and by about 0.3 e at most, in perchlorates, where our DFT code's match a calculation with all the electrons."}, "notes": ["A Bader charge is not an oxidation state: in a salt it's usually smaller, and in an alloy it also counts how the atoms share the space.", "Our own script averages the atoms' charges, and gives any maximum of the density on a bond between two like atoms of a non-metal or metalloid to those atoms.", "The remaining notes are on the crystal's structure and ground state.", "In our tests on compounds of Rh, Ir, Pd, Pt or Au with oxygen or a halogen, the gap in r²SCAN was typically 30 to 50% narrower than HSE06's, which may itself be too wide."], "caution": "The crystal's structure or ground state is in some doubt; see the notes after the results.", "structure": {"cell": {"a": 8.985, "b": 4.344, "c": 9.029, "beta": 89.8}, "sites": [["Pd", "4c", 0.25, 0.25, 0], ["Cr", "4e", 0, -0.0111, 0.25], ["O", "8f", 0.068, 0.2127, 0.1185], ["O", "8f", 0.1316, 0.2349, 0.8182]], "relaxed_in": "r²SCAN", "starting_structure": "a calculated one from the Open Quantum Materials Database"}, "values": {"mean_charges_e": {"Pd": 1.14, "Cr": 2.18, "O": -0.83}, "mean_basin_volumes_Å3": {"Pd": 20.6, "Cr": 7.5, "O": 15.0}}, "ground_state": {"method": "r²SCAN", "program": "our DFT code", "energy_above_hull_meV_per_atom": 15, "magnetic_order": "none"}, "notes_on_the_results": {"notes": ["The remaining notes are on the crystal's structure and ground state.", "The crystal's relaxation moved far from the starting structure."]}, "run_times": {"this_property": ["Our DFT code, r²SCAN single point with Bader charges (12 atoms, 243 k-points): 30 s on 4 vCPUs (Intel Xeon)."]}}